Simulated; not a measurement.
{"material": "monolayer WSe₂ on Pd(111)", "family": "contacts to monolayer semiconductors", "design": {"channel": "WSe2", "contact": "Pd", "face": null}, "system": "monolayer WSe₂ on Pd(111)", "channel": "WSe₂", "contact": "Pd", "contact_structure": "fcc", "contact_face": "(111)", "method": "One unstrained sheet on a slab of the contact, relaxed in r²SCAN+rVV10 by our DFT code, with 0.1 eV of Gaussian smearing, from a structure that the learned potential PET-MAD had chosen and relaxed. The free sheet's HSE06 band edges, with spin–orbit shifts from r²SCAN in VASP, are placed by the electrostatic potential at the sheet's innermost atoms. The values are the cells' weighted mean.", "check_against_measurements": {"summary": "Against published spectra of 18 monolayers on clean conductors (such as those of Bruix et al.), hole barriers were 0.20 eV off (root mean square, and 0.64 at worst), and the change from one channel to another 0.13 eV off, while three monolayer transistors' electron barriers (Xing et al. and Liu et al.) were 0.16 to 0.63 eV under the calculated ones. The change from one contact to another is much less sure: in those spectra it was 0.23 eV off, no better than predicting no change (0.20), and in devices, mostly of thicker flakes that were calculated as one sheet, it was 0.34 eV off against 0.42, a gain that rests on one laboratory's series, with only 5 of 14 large calculated changes measured at half their size or more. One more measured contact gave no result, as its relaxation didn't settle. A later comparison, with one spectrum each of MoSSe, WSSe, PtTe₂, phosphorene, arsenene and PbI₂ (such as that of Sakano et al.), was worse: their hole barriers were 0.38 eV off (0.73 for phosphorene), and a change of channel 0.41 eV, against 0.73 for predicting none. Beyond those, only the dichalcogenides of Mo and W, PtSe₂, InSe and GaSe were compared. The other properties, the metallic compounds and most of the other contacts weren't.", "properties": {"electron barrier": {"bar": "missed, with an error of 0.23 eV in a change of contact in spectra, against 0.20 for predicting no change, though it met the bar in devices and, over all the spectra, for a change of channel", "least_change_taken_as_resolved": "0.45 eV"}, "hole barrier": {"bar": "missed, with an error of 0.23 eV in a change of contact in spectra, against 0.20 for predicting no change, though it met the bar in devices and, over all the spectra, for a change of channel", "least_change_taken_as_resolved": "0.45 eV"}}, "failed": {"a barrier's change between two contacts, against spectra": "an error in a change of 0.23 eV, against a bar of 0.40 and 0.20 for predicting no change, though it beat that against devices"}}, "limits": "This is an ideal, clean and static contact to an undoped sheet, unlike a metal that is evaporated straight onto one. The free sheet's edges are moved rigidly, which leaves out the contact's screening of the gap and the mixing of their states. Barriers read from transistors can be far lower. Only Fe, Co and Ni have spin, and no charge density wave is looked for. The sheet can shift one thin slab's work function by up to about 0.3 eV.", "caution": "Some of these results are doubtful; see the notes after them.", "definitions": "The electron barrier is the sheet's conduction edge less the Fermi level, and the hole barrier the Fermi level less its valence edge. The spacing is between the two facing planes of atoms. The work of separation parts the two without letting either relax.", "free_sheet": {"lattice_A": [3.299, 3.299], "ionisation_energy_eV": 5.229, "electron_affinity_eV": 3.48}, "values": {"electron_barrier_eV": 1.128, "hole_barrier_eV": 0.622, "work_function_of_slab_underside_eV": 5.335, "vacuum_level_change_on_adding_sheet_eV": -0.746, "rigid_work_of_separation_J_per_m2": 1.166, "spacing_between_outer_planes_A": 2.441}, "cells": [{"contact_thickness": "4 planes", "contact_strains": [-0.002, -0.002], "area_A2": 84.82, "weight": 0.5, "values": {"electron_barrier_eV": 1.16, "hole_barrier_eV": 0.589, "work_function_of_slab_underside_eV": 5.355, "vacuum_level_change_on_adding_sheet_eV": -0.729, "rigid_work_of_separation_J_per_m2": 1.145, "spacing_between_outer_planes_A": 2.451}, "largest_force_eV_per_A": 0.025, "structure_from_learned_potential": {"cell_A": [[9.896, 0.0, 0.0], [-4.948, 8.57, 0.0], [0.0, 0.0, 26.593]], "symbols": ["W", "Se", "Se", "W", "Se", "Se", "W", "Se", "Se", "W", "Se", "Se", "W", "Se", "Se", "W", "Se", "Se", "W", "Se", "Se", "W", "Se", "Se", "W", "Se", "Se", "Pd", "Pd", "Pd", "Pd", "Pd", "Pd", "Pd", "Pd", "Pd", "Pd", "Pd", "Pd", "Pd", "Pd", "Pd", "Pd", "Pd", "Pd", "Pd", "Pd", "Pd", "Pd", "Pd", "Pd", "Pd", "Pd", "Pd", "Pd", "Pd", "Pd", "Pd", "Pd", "Pd", "Pd", "Pd", "Pd", "Pd", "Pd", "Pd", "Pd", "Pd", "Pd", "Pd", "Pd", "Pd", "Pd", "Pd", "Pd", "Pd", "Pd", "Pd", "Pd"], "positions_A": [[3.799, 5.567, 17.885], [3.801, 7.471, 19.552], [3.801, 7.47, 16.19], [2.151, 8.424, 17.885], [2.154, 10.318, 19.57], [2.17, 10.328, 16.224], [0.506, 11.273, 17.898], [0.492, 13.178, 19.57], [0.52, 13.165, 16.226], [7.094, 5.559, 17.914], [7.09, 7.474, 19.571], [7.091, 7.454, 16.225], [5.449, 8.423, 17.886], [5.462, 10.322, 19.571], [5.458, 10.353, 16.226], [3.809, 11.28, 17.914], [3.801, 13.184, 19.593], [3.801, 13.184, 16.268], [10.394, 5.574, 17.914], [10.398, 7.483, 19.57], [10.371, 7.464, 16.227], [8.74, 8.423, 17.899], [8.749, 10.328, 19.564], [8.749, 10.327, 16.201], [7.103, 11.287, 17.898], [7.107, 13.192, 19.571], [7.089, 13.199, 16.225], [-0.024, 0.004, 13.793], [2.668, 0.666, 13.808], [0.735, 2.607, 13.817], [-1.142, 4.614, 13.815], [-3.026, 6.636, 13.815], [5.318, 1.321, 13.808], [3.428, 3.289, 13.807], [1.552, 5.237, 13.815], [-0.342, 7.245, 13.816], [7.945, 1.972, 13.815], [6.077, 3.993, 13.817], [4.203, 5.952, 13.791], [2.292, 7.89, 13.793], [3.806, 7.472, 11.534], [-3.426, 8.131, 11.534], [-0.381, 1.538, 11.534], [7.612, 3.516, 11.534], [5.709, 5.494, 11.534], [4.187, 0.22, 11.534], [2.284, 2.198, 11.534], [0.381, 4.175, 11.534], [-1.522, 6.153, 11.534], [6.851, 0.879, 11.534], [4.948, 2.857, 11.534], [3.045, 4.835, 11.534], [1.142, 6.812, 11.534], [2.664, 6.373, 9.278], [5.329, 7.032, 9.278], [8.374, 0.44, 9.278], [6.471, 2.417, 9.278], [4.568, 4.395, 9.278], [-1.903, 7.691, 9.278], [1.142, 1.099, 9.278], [-0.761, 3.077, 9.278], [-2.664, 5.054, 9.278], [0.761, 8.351, 9.278], [3.806, 1.758, 9.278], [1.903, 3.736, 9.278], [0.0, 5.714, 9.278], [1.522, 5.274, 7.0], [4.187, 5.933, 7.0], [2.284, 7.911, 7.0], [5.329, 1.318, 7.0], [3.426, 3.296, 7.0], [-3.045, 6.593, 7.0], [0.0, 0.0, 7.0], [7.993, 1.978, 7.0], [6.09, 3.956, 7.0], [-0.381, 7.252, 7.0], [2.664, 0.659, 7.0], [0.761, 2.637, 7.0], [-1.142, 4.615, 7.0]]}, "structure_after_dft": {"cell_A": [[9.896, 0.0, 0.0], [-4.948, 8.57, 0.0], [0.0, 0.0, 26.593]], "symbols": ["W", "Se", "Se", "W", "Se", "Se", "W", "Se", "Se", "W", "Se", "Se", "W", "Se", "Se", "W", "Se", "Se", "W", "Se", "Se", "W", "Se", "Se", "W", "Se", "Se", "Pd", "Pd", "Pd", "Pd", "Pd", "Pd", "Pd", "Pd", "Pd", "Pd", "Pd", "Pd", "Pd", "Pd", "Pd", "Pd", "Pd", "Pd", "Pd", "Pd", "Pd", "Pd", "Pd", "Pd", "Pd", "Pd", "Pd", "Pd", "Pd", "Pd", "Pd", "Pd", "Pd", "Pd", "Pd", "Pd", "Pd", "Pd", "Pd", "Pd", "Pd", "Pd", "Pd", "Pd", "Pd", "Pd", "Pd", "Pd", "Pd", "Pd", "Pd", "Pd"], "positions_A": [[3.8, 5.567, 17.917], [3.8, 7.47, 19.581], [3.8, 7.47, 16.223], [2.152, 8.421, 17.917], [2.15, 10.319, 19.589], [2.164, 10.326, 16.247], [0.5, 11.273, 17.926], [0.493, 13.178, 19.59], [0.516, 13.165, 16.248], [7.093, 5.562, 17.934], [7.092, 7.473, 19.59], [7.091, 7.458, 16.247], [5.447, 8.421, 17.917], [5.457, 10.322, 19.589], [5.458, 10.349, 16.248], [3.805, 11.276, 17.934], [3.799, 13.183, 19.598], [3.8, 13.184, 16.279], [10.397, 5.571, 17.934], [10.397, 7.479, 19.59], [10.373, 7.467, 16.249], [8.742, 8.426, 17.927], [8.748, 10.327, 19.592], [8.748, 10.327, 16.224], [7.104, 11.282, 17.926], [7.105, 13.187, 19.59], [7.092, 13.196, 16.248], [-0.019, 0.002, 13.771], [2.67, 0.67, 13.791], [0.744, 2.609, 13.806], [-1.142, 4.616, 13.809], [-3.03, 6.633, 13.806], [5.32, 1.318, 13.79], [3.433, 3.289, 13.79], [1.55, 5.243, 13.806], [-0.345, 7.252, 13.807], [7.953, 1.971, 13.806], [6.075, 3.986, 13.806], [4.2, 5.952, 13.772], [2.295, 7.893, 13.771], [3.806, 7.472, 11.515], [-3.426, 8.131, 11.515], [-0.381, 1.538, 11.515], [7.612, 3.516, 11.515], [5.709, 5.494, 11.515], [4.187, 0.22, 11.515], [2.284, 2.198, 11.515], [0.381, 4.175, 11.515], [-1.522, 6.153, 11.515], [6.851, 0.879, 11.515], [4.948, 2.857, 11.515], [3.045, 4.835, 11.515], [1.142, 6.812, 11.515], [2.664, 6.373, 9.269], [5.329, 7.032, 9.269], [8.374, 0.44, 9.269], [6.471, 2.417, 9.269], [4.568, 4.395, 9.269], [-1.903, 7.691, 9.269], [1.142, 1.099, 9.269], [-0.761, 3.077, 9.269], [-2.664, 5.054, 9.269], [0.761, 8.351, 9.269], [3.806, 1.758, 9.269], [1.903, 3.736, 9.269], [0.0, 5.714, 9.269], [1.522, 5.274, 6.999], [4.187, 5.933, 6.999], [2.284, 7.911, 6.999], [5.329, 1.318, 6.999], [3.426, 3.296, 6.999], [-3.045, 6.593, 6.999], [0.0, 0.0, 6.999], [7.993, 1.978, 6.999], [6.09, 3.956, 6.999], [-0.381, 7.252, 6.999], [2.664, 0.659, 6.999], [0.761, 2.637, 6.999], [-1.142, 4.615, 6.999]]}}, {"contact_thickness": "5 planes", "contact_strains": [-0.002, -0.002], "area_A2": 84.82, "weight": 0.5, "values": {"electron_barrier_eV": 1.095, "hole_barrier_eV": 0.654, "work_function_of_slab_underside_eV": 5.315, "vacuum_level_change_on_adding_sheet_eV": -0.763, "rigid_work_of_separation_J_per_m2": 1.188, "spacing_between_outer_planes_A": 2.43}, "largest_force_eV_per_A": 0.021, "structure_from_learned_potential": {"cell_A": [[9.896, 0.0, 0.0], [-4.948, 8.57, 0.0], [0.0, 0.0, 28.86]], "symbols": ["W", "Se", "Se", "W", "Se", "Se", "W", "Se", "Se", "W", "Se", "Se", "W", "Se", "Se", "W", "Se", "Se", "W", "Se", "Se", "W", "Se", "Se", "W", "Se", "Se", "Pd", "Pd", "Pd", "Pd", "Pd", "Pd", "Pd", "Pd", "Pd", "Pd", "Pd", "Pd", "Pd", "Pd", "Pd", "Pd", "Pd", "Pd", "Pd", "Pd", "Pd", "Pd", "Pd", "Pd", "Pd", "Pd", "Pd", "Pd", "Pd", "Pd", "Pd", "Pd", "Pd", "Pd", "Pd", "Pd", "Pd", "Pd", "Pd", "Pd", "Pd", "Pd", "Pd", "Pd", "Pd", "Pd", "Pd", "Pd", "Pd", "Pd", "Pd", "Pd", "Pd", "Pd", "Pd", "Pd", "Pd", "Pd", "Pd", "Pd", "Pd", "Pd", "Pd", "Pd", "Pd"], "positions_A": [[5.973, 4.48, 20.152], [5.975, 6.374, 21.838], [5.991, 6.384, 18.492], [4.327, 7.329, 20.165], [4.313, 9.234, 21.837], [4.341, 9.221, 18.492], [2.672, 10.194, 20.152], [2.674, 12.098, 21.819], [2.674, 12.098, 18.456], [9.271, 4.479, 20.153], [9.283, 6.378, 21.838], [9.279, 6.41, 18.493], [7.63, 7.337, 20.181], [7.622, 9.241, 21.86], [7.622, 9.24, 18.535], [5.967, 10.187, 20.18], [5.964, 12.101, 21.837], [5.964, 12.082, 18.49], [12.561, 4.48, 20.165], [12.571, 6.384, 21.83], [12.571, 6.384, 18.467], [10.925, 7.344, 20.165], [10.928, 9.248, 21.837], [10.91, 9.255, 18.492], [9.266, 10.201, 20.181], [9.271, 12.111, 21.837], [9.244, 12.09, 18.492], [-0.011, 0.039, 16.084], [2.667, 0.66, 16.082], [0.78, 2.681, 16.082], [-1.167, 4.62, 16.062], [-3.092, 6.589, 16.083], [5.361, 1.282, 16.082], [3.466, 3.29, 16.083], [1.527, 5.28, 16.076], [-0.405, 7.222, 16.084], [8.01, 1.997, 16.062], [6.098, 3.935, 16.061], [4.177, 5.937, 16.078], [2.288, 7.903, 16.077], [3.806, 7.472, 13.8], [-3.426, 8.131, 13.8], [-0.381, 1.538, 13.8], [7.612, 3.516, 13.8], [5.709, 5.494, 13.8], [4.187, 0.22, 13.8], [2.284, 2.198, 13.8], [0.381, 4.175, 13.8], [-1.522, 6.153, 13.8], [6.851, 0.879, 13.8], [4.948, 2.857, 13.8], [3.045, 4.835, 13.8], [1.142, 6.812, 13.8], [2.664, 6.373, 11.536], [5.329, 7.032, 11.536], [8.374, 0.44, 11.536], [6.471, 2.417, 11.536], [4.568, 4.395, 11.536], [-1.903, 7.691, 11.536], [1.142, 1.099, 11.536], [-0.761, 3.077, 11.536], [-2.664, 5.054, 11.536], [0.761, 8.351, 11.536], [3.806, 1.758, 11.536], [1.903, 3.736, 11.536], [0.0, 5.714, 11.536], [1.522, 5.274, 9.279], [4.187, 5.933, 9.279], [2.284, 7.911, 9.279], [5.329, 1.318, 9.279], [3.426, 3.296, 9.279], [-3.045, 6.593, 9.279], [0.0, 0.0, 9.279], [7.993, 1.978, 9.279], [6.09, 3.956, 9.279], [-0.381, 7.252, 9.279], [2.664, 0.659, 9.279], [0.761, 2.637, 9.279], [-1.142, 4.615, 9.279], [0.381, 4.175, 7.0], [3.045, 4.835, 7.0], [1.142, 6.812, 7.0], [4.187, 0.22, 7.0], [2.284, 2.198, 7.0], [5.709, 5.494, 7.0], [3.806, 7.472, 7.0], [6.851, 0.879, 7.0], [4.948, 2.857, 7.0], [-1.522, 6.153, 7.0], [-3.426, 8.131, 7.0], [-0.381, 1.538, 7.0], [7.612, 3.516, 7.0]]}, "structure_after_dft": {"cell_A": [[9.896, 0.0, 0.0], [-4.948, 8.57, 0.0], [0.0, 0.0, 28.86]], "symbols": ["W", "Se", "Se", "W", "Se", "Se", "W", "Se", "Se", "W", "Se", "Se", "W", "Se", "Se", "W", "Se", "Se", "W", "Se", "Se", "W", "Se", "Se", "W", "Se", "Se", "Pd", "Pd", "Pd", "Pd", "Pd", "Pd", "Pd", "Pd", "Pd", "Pd", "Pd", "Pd", "Pd", "Pd", "Pd", "Pd", "Pd", "Pd", "Pd", "Pd", "Pd", "Pd", "Pd", "Pd", "Pd", "Pd", "Pd", "Pd", "Pd", "Pd", "Pd", "Pd", "Pd", "Pd", "Pd", "Pd", "Pd", "Pd", "Pd", "Pd", "Pd", "Pd", "Pd", "Pd", "Pd", "Pd", "Pd", "Pd", "Pd", "Pd", "Pd", "Pd", "Pd", "Pd", "Pd", "Pd", "Pd", "Pd", "Pd", "Pd", "Pd", "Pd", "Pd", "Pd", "Pd"], "positions_A": [[5.974, 4.478, 20.162], [5.972, 6.375, 21.834], [5.987, 6.383, 18.494], [4.322, 7.329, 20.172], [4.313, 9.235, 21.834], [4.338, 9.221, 18.494], [2.672, 10.195, 20.162], [2.673, 12.097, 21.826], [2.673, 12.097, 18.463], [9.268, 4.477, 20.162], [9.279, 6.378, 21.834], [9.28, 6.407, 18.495], [7.626, 7.332, 20.182], [7.62, 9.24, 21.844], [7.62, 9.24, 18.528], [5.966, 10.189, 20.181], [5.964, 12.101, 21.834], [5.964, 12.085, 18.492], [12.563, 4.482, 20.172], [12.569, 6.383, 21.836], [12.57, 6.384, 18.466], [10.926, 7.339, 20.172], [10.926, 9.245, 21.834], [10.912, 9.253, 18.493], [9.27, 10.199, 20.182], [9.27, 12.107, 21.834], [9.246, 12.093, 18.494], [-0.016, 0.033, 16.069], [2.665, 0.66, 16.069], [0.779, 2.677, 16.069], [-1.162, 4.615, 16.044], [-3.088, 6.588, 16.069], [5.356, 1.284, 16.068], [3.463, 3.295, 16.069], [1.529, 5.282, 16.058], [-0.4, 7.221, 16.07], [8.005, 1.995, 16.043], [6.1, 3.938, 16.044], [4.177, 5.935, 16.058], [2.288, 7.902, 16.059], [3.806, 7.472, 13.783], [-3.426, 8.131, 13.783], [-0.381, 1.538, 13.783], [7.612, 3.516, 13.783], [5.709, 5.494, 13.783], [4.187, 0.22, 13.783], [2.284, 2.198, 13.783], [0.381, 4.175, 13.783], [-1.522, 6.153, 13.783], [6.851, 0.879, 13.783], [4.948, 2.857, 13.783], [3.045, 4.835, 13.783], [1.142, 6.812, 13.783], [2.664, 6.373, 11.535], [5.329, 7.032, 11.535], [8.374, 0.44, 11.535], [6.471, 2.417, 11.535], [4.568, 4.395, 11.535], [-1.903, 7.691, 11.535], [1.142, 1.099, 11.535], [-0.761, 3.077, 11.535], [-2.664, 5.054, 11.535], [0.761, 8.351, 11.535], [3.806, 1.758, 11.535], [1.903, 3.736, 11.535], [0.0, 5.714, 11.535], [1.522, 5.274, 9.287], [4.187, 5.933, 9.287], [2.284, 7.911, 9.287], [5.329, 1.318, 9.287], [3.426, 3.296, 9.287], [-3.045, 6.593, 9.287], [0.0, 0.0, 9.287], [7.993, 1.978, 9.287], [6.09, 3.956, 9.287], [-0.381, 7.252, 9.287], [2.664, 0.659, 9.287], [0.761, 2.637, 9.287], [-1.142, 4.615, 9.287], [0.381, 4.175, 7.022], [3.045, 4.835, 7.022], [1.142, 6.812, 7.022], [4.187, 0.22, 7.022], [2.284, 2.198, 7.022], [5.709, 5.494, 7.022], [3.806, 7.472, 7.022], [6.851, 0.879, 7.022], [4.948, 2.857, 7.022], [-1.522, 6.153, 7.022], [-3.426, 8.131, 7.022], [-0.381, 1.538, 7.022], [7.612, 3.516, 7.022]]}}], "notes_on_the_results": {"notes": ["the sheet is chemically bound, by over 1 J/m², so mixed states may lie in its gap, and the barriers only say where the free sheet's edges would lie"]}, "run_times": ["starting structure from the learned potential PET-MAD, 2 runs (79 to 92 atoms): 33 to 48 s each on 16 vCPUs (Intel Xeon).", "r²SCAN+rVV10 relaxation in our DFT code, 2 runs (79 to 92 atoms): 318 to 531 s each on 16 vCPUs (AMD EPYC).", "r²SCAN+rVV10 single point in our DFT code, 2 runs (79 to 92 atoms): 215 to 311 s each on 60 vCPUs (AMD EPYC).", "r²SCAN+rVV10 single points on the whole and its two parts in our DFT code, 2 runs (79 to 92 atoms): 144 to 169 s each on 16 vCPUs (AMD EPYC)."]}